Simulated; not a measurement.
{"formula": "LuBiO3", "space_group": "C2/c", "property": "point defect", "of": {"defect": "interstitial H"}, "method": {"name": "DD-RSH-CAM supercell at one k-point, with the atoms held where r²SCAN left them after a search in PBEsol, and corrected for its size", "program": "VASP 6.6.1, with our DFT code for the band gap and the permittivities, and pydefect 0.10.1 for the correction", "known_error": "Hydrogen's levels were 0.13 eV from measured ones on average in eight semiconductors, though in wide gaps it came out deep where a shallow state is also seen."}, "notes": ["Charges from +1 to −1 were calculated, in a supercell of 60 atoms whose images lie 10.3 Å apart. There, at one mean-value k-point, away from Γ, VASP relaxed eleven defect structures with PBEsol, and then, with r²SCAN, the best at each charge that the defect held. A relaxation stops, often at its first step in the second functional, once it is predicted to gain under 4 meV more in the first or 8 meV in the second, and that gain is counted. One that runs out of steps may have up to 50 meV left. The size correction (after Kumagai and Oba) uses a static permittivity of 14 to 41 by axis.", "VASP then ran DD-RSH-CAM on four of the defect's structures and on the perfect cell, with the atoms held. Those are the states that were stable in r²SCAN or might become so, and the hybrid hasn't tested any other charge. The valence-band top is the perfect cell's highest level, moved by r²SCAN's step from its k-point to the true top, and the gap of 4.9 eV is DD-RSH-CAM's by our DFT code. These values leave out spin–orbit coupling, which narrows the ground state's gap by 0.31 eV. DD-RSH-CAM's share of exact exchange falls from 100% at short range to 22% at long range, which is the inverse of the crystal's electronic permittivity, and is half way between at 0.4 Å.", "Only its likeliest places were calculated, so a lower one may have been missed. Only the nearest neighbours are listed, so longer bonds may be left out.", "In our tests on nine oxides of Zn, Cd or main-group metals, DD-RSH-CAM's gap was always wider than the measured one, by 0.7 eV on average. So this gap may be too wide, and levels may lie nearer one edge or both than is given.", "The remaining notes are on the crystal's structure and ground state.", "With spin–orbit coupling a gap in r²SCAN is usually too narrow, so it needn't be nearer the real one than the gap without."], "values": {"host_band_gap_eV": 4.9, "stable_charges": [1, -1], "transition_levels": [{"charges": "+1/-1", "above_valence_band_eV": 4.06, "below_conduction_band_eV": 0.84}]}, "structure": {"cell": {"a": 10.25, "b": 6.096, "c": 10.459, "beta": 108.45}, "sites": [["Lu", "4c", 0.25, 0.25, 0], ["Lu", "4e", 0, 0.2497, 0.25], ["Bi", "8f", 0.1362, 0.1689, 0.6347], ["O", "8f", 0.0774, 0.1713, 0.0792], ["O", "8f", 0.1489, 0.0356, 0.8274], ["O", "8f", 0.1673, 0.4593, 0.368]], "relaxed_in": "r²SCAN", "starting_structure": "a calculated one from the Alexandria database"}, "ground_state": {"method": "r²SCAN", "program": "our DFT code", "energy_above_hull_meV_per_atom": 31, "magnetic_order": "none"}, "notes_on_the_results": {"notes": ["As the Fermi level rises through the gap, the defect's charge goes from +1 to −1. (+1/−1) lies 4.06 eV above the valence-band top and 0.84 eV below the conduction-band bottom. It takes more than one electron at once (negative U), and there the charge 0 lies 0.25 eV higher.", "Counting from the valence-band top, the study from r²SCAN's energies, in HSE06's gap of 4.1 eV, has (+1/−1) at 3.09 eV. That puts (+1/−1) 1.01 eV below HSE06's conduction-band bottom.", "At a charge of +1, it has 1 O at 0.99 Å. At a charge of −1, it has 1 Bi at 1.84 Å and 1 Lu at 2.25 Å, and one O atom has moved 0.7 Å away from it.", "The remaining notes are on the crystal's structure and ground state.", "The crystal's relaxation began in space group Cc with 20 atoms in the primitive cell, and ended within 0.03 Å of the higher symmetry of space group C2/c.", "Without spin–orbit coupling, a wide gap in r²SCAN of an oxide of Bi is typically within about 10% of the measured edge of absorption."]}, "run_times": {"this_property": ["Our DFT code, r²SCAN DFPT permittivity and Born charges with their ground state (20 atoms, 32 k-points, further k-points of its own for the field's response): 62 s on 16 vCPUs (Intel Xeon).", "Our DFT code, RPA@r²SCAN dielectric matrix at one q-point with its ground state (20 atoms, 3 k-points, 1,293 empty bands, 150 eV screening cutoff): 41 s on 16 vCPUs (AMD EPYC).", "Our DFT code, DD-RSH-CAM single point (20 atoms, 18 k-points): 2.0 min on 16 vCPUs (Intel Xeon).", "Our DFT code, DD-RSH-CAM's screened stand-in single point with band energies (20 atoms, 18 k-points, bands at 4 k-points): 1.9 min on 16 vCPUs (AMD EPYC).", "Our DFT code, r²SCAN single point (20 atoms, 32 k-points): 19 s on 4 vCPUs (Intel Xeon).", "Our DFT code, r²SCAN single point (20 atoms, 120 k-points): 14 s on 16 vCPUs (AMD EPYC).", "Our DFT code, HSE06 single point with band energies (20 atoms, 18 k-points, bands at 4 k-points): 99 s on 16 vCPUs (AMD EPYC).", "Our DFT code, r²SCAN single point with band energies (20 atoms, 64 k-points, bands at 4 k-points): 33 s on 4 vCPUs (Intel Xeon).", "Our DFT code, r²SCAN DFPT Γ-point phonons, permittivity and Born charges with their ground state (20 atoms, 32 k-points, further k-points of its own for the field's response): 71 s on 16 vCPUs (AMD EPYC).", "Our DFT code, r²SCAN DFPT Γ-point phonons with their ground state (20 atoms, 108 k-points): 2.6 min on 16 vCPUs (AMD EPYC).", "pydefect, finite-size charge corrections, 16 runs: 2 to 3 s each on 4 vCPUs, summing to 35 s.", "Its runs, timed or not, include those on the perfect crystal, and the semilocal search for the defect's structures."]}}